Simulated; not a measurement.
{"formula": "CdAl2Te4", "space_group": "I-4", "property": "point defect", "of": {"defect": "interstitial Al"}, "method": {"name": "r²SCAN+rVV10 supercell at one k-point, searched from several starting structures in PBEsol, corrected for its size, and set against HSE06's band edges", "program": "VASP 6.6.1, with our DFT code for the band edges and the permittivity, and pydefect 0.10.1 for the correction"}, "notes": ["Charges from +3 to +1 were calculated, in a supercell of 56 atoms whose images lie 12.4 Å apart. There, at one mean-value k-point, away from Γ, VASP relaxed eight defect structures with PBEsol, and then, with r²SCAN+rVV10, the best at each charge that the defect held. A relaxation stops, often at its first step in the second functional, once it is predicted to gain under 4 meV more in the first or 8 meV in the second, and that gain is counted. One that runs out of steps may have up to 50 meV left. The size correction (after Kumagai and Oba) uses a static permittivity of 9.5 to 9.6 by axis.", "The remaining notes are on the crystal's structure and ground state.", "The gap in r²SCAN+rVV10 is typically 20 to 30% too narrow, by our tests.", "With spin–orbit coupling a gap in r²SCAN+rVV10 is usually too narrow, so it needn't be nearer the real one than the gap without."], "caution": "Some of these results are doubtful; see the notes after them.", "values": {"host_band_gap_eV": 2.57, "stable_charges": [3, 2, 1, 0], "further_charges_may_be_stable": true, "transition_levels": [{"charges": "+3/+2", "above_valence_band_eV": 1.41, "below_conduction_band_eV": 1.17}, {"charges": "+2/+1", "above_valence_band_eV": 1.58, "below_conduction_band_eV": 1.0}, {"charges": "+1/0", "above_valence_band_eV": 2.54, "below_conduction_band_eV": 0.04, "kind": "shallow donor"}], "formation_energy_with_fermi_level_at_valence_band_top_eV": {"+3": -1.81, "+2": -0.4, "+1": 1.18, "0": 3.71}, "formation_energy_with_fermi_level_in_mid_gap_eV": 2.05, "growth_for_these_energies": {"favours_the_defect": "most", "chemical_potentials_from_elements_at_0_K_eV": {"Al": 0.0}, "in_equilibrium_with": ["elemental Al"]}, "opposite_growth": {"chemical_potentials_from_elements_at_0_K_eV": {"Al": -1.42}, "in_equilibrium_with": ["elemental Te", "solid CdTe from the Materials Project"], "adds_to_formation_energy_eV": 1.42}, "unpaired_electrons": {"+3": 0, "+2": 1, "+1": 0}, "capture_of_a_carrier": {"charge_before": 2, "captures": "hole", "zero_phonon_line_eV": 1.4, "relaxation_energy_eV": 0.5, "mean_phonon_energy_meV": 20, "huang_rhys_factor": 25.0, "classical_barrier_to_nonradiative_capture_eV": 0.41, "emission_peak_if_radiative_eV": 0.9, "emission_width_at_300_K_eV": 0.39}}, "structure": {"cell": {"a": 6.193, "c": 11.782}, "sites": [["Cd", "2a", 0, 0, 0], ["Al", "2b", 0, 0, 0.5], ["Al", "2c", 0, 0.5, 0.25], ["Te", "8g", 0.2261, 0.2455, 0.6378]], "relaxed_in": "r²SCAN+rVV10", "starting_structure": "a calculated one from the Materials Project"}, "ground_state": {"method": "r²SCAN+rVV10", "program": "our DFT code", "energy_above_hull_meV_per_atom": 0, "magnetic_order": "none"}, "notes_on_the_results": {"notes": ["Aligned by the mean electrostatic potential, HSE06's valence-band top lies 0.25 eV below r²SCAN+rVV10's, and its conduction-band bottom 0.12 eV above r²SCAN+rVV10's, whose gap is 2.20 eV with the supercell's settings. These values leave out spin–orbit coupling, which narrows the ground state's gap by 0.26 eV. Unless it is said below, a deep level stays put while those edges move, so its depth changes by that edge's shift.", "The level (+1/0) is shallow: no supercell had that charge, and a hydrogen-like model with a calculated band mass of 0.25 free-electron masses binds it by roughly 0.037 eV.", "At a charge of +3, it has 4 Te at 2.65 Å. At a charge of +2, with one unpaired electron and 37% of the atoms' spin on one Al, it has 4 Te at 2.73 Å. At a charge of +1, it has 4 Te at 2.78 to 2.99 Å.", "At a charge of +2 the defect can capture a hole from the valence-band top, which frees 1.40 eV. The atoms then move, by 6.5 amu^½ Å in mass-weighted distance, and give 0.50 eV to phonons, so the emission peaks at 0.90 eV. Of that relaxation, 0.05 eV is the correction for the cell's size, mostly for the ions' polarisation beyond it. The motion and its forces are only those within the cell. By the forces that set off that motion, the phonons' mean energy is 20 meV, and so the Huang–Rhys factor is 25. That makes the band 0.24 eV wide at half its height in the cold, and 0.39 eV at 300 K. The two states' parabolas cross 0.41 eV up, which is the classical barrier to capture without light. Any error in HSE06's gap passes into these energies. Stiff modes rule the phonons' mean energy, so the Huang–Rhys factor is a lower bound. In our tests in GaN, this method's emission peaks were 0.15 to 0.9 eV too low.", "No run was made at a charge of 0, so a deeper state there isn't ruled out. No run was made at a negative charge, since the search stops where PBEsol shows no level of the defect's own for more electrons, so such a state isn't ruled out.", "With the Fermi level less than 0.60 eV above the valence-band top its energy is below zero, so it would form until it had pushed the Fermi level back.", "The size correction reaches 1.8 eV, so the energy at a charge of +3 is less sure. The charge +2 is stable by only 0.09 eV, which is within this method's error, so it may not be stable at all. Each charge's spin was chosen at a k-point that splits degenerate levels, and in PBEsol unless another came close there, so a higher one may be the true one. Only its likeliest places were calculated, so a lower one may have been missed. Only the nearest neighbours are listed, so longer bonds may be left out. HSE06 often makes so wide a gap too narrow, by a few tenths of an eV or, in the widest, by over 2 eV, so levels may lie further from one edge or both than is given, and one just inside the true gap may be missed. The edges' error also passes into the formation energies of charged states, and of those with a shallow or localised carrier."], "on_the_method": {"known_error": "This sort of defect wasn't checked systematically, but donors' levels deeper than 0.1 eV were 0.4 eV from measured ones on average, and anion vacancies' 0.6 eV; formation energies were 0.5 eV off for Schottky and Frenkel pairs, nearly all in halides, and a like calculation of neutral oxygen vacancies was 0.8 eV off."}}, "run_times": {"this_property": ["Our DFT code, r²SCAN single point, 2 runs (7 atoms): 9 s (4×4×4 k-mesh) and 17 s (200 k-points) on 4 vCPUs (AMD EPYC).", "Our DFT code, r²SCAN single point with band energies, 2 runs (7 atoms, 4×4×4 k-mesh): 11 s (bands at 26 k-points) and 18 s (bands at 62 k-points) on 4 vCPUs (AMD EPYC).", "Our DFT code, HSE06 single point with band energies (7 atoms, 4×4×4 k-mesh, bands at 2 k-points): 56 s on 16 vCPUs (AMD EPYC).", "Our DFT code, r²SCAN single point with band energies (7 atoms, 75 k-points, bands at 4 k-points): 9 s on 4 vCPUs (Intel Xeon 6975P-C).", "Our DFT code, r²SCAN DFPT Γ-point phonons, permittivity and Born charges with their ground state (7 atoms, 75 k-points, 7×7×7 k-mesh for the density and further k-points of its own for the field's response): 2.2 min on 4 vCPUs (AMD EPYC 9R45).", "pydefect, finite-size charge corrections, 13 runs: 2 to 3 s each on 4 vCPUs (Intel Xeon), summing to 27 s.", "Its runs, timed or not, include those on the perfect crystal, and any on an element, but not those behind its hull of competing phases."]}}